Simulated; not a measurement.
{"material": "amorphous Si₁O₁.₄₅N₀.₃₆ on 4H-SiC", "family": "amorphous insulators on GaN and silicon carbide", "design": {"channel": "4H-SiC", "host": "Si", "guest": null, "share": 0.3, "nitrogen": 0.2}, "what": "one cell of amorphous Si₁O₁.₄₅N₀.₃₆", "formula": "N16O62Si43", "method": "Quenched from the melt with the learned potential PET-MAD, which also gave the vibrations, and relaxed with its cell in r²SCAN (our DFT code). The gap with vibrations is from one snapshot, so its difference from the gap at rest is noisy. A gap is at Γ. It passes over one filled level for every 20 anions, and up to as many empty ones that are spread over fewer than ten atoms. The optical permittivity is from r²SCAN in VASP.", "check_against_measurements": {"summary": "Barriers for holes were compared with 18 photoemission values from three groups, mostly of simple oxides on GaN. A change of insulator within one group's values was 0.63 eV off, against 1.03 eV for predicting no change, but among the metal oxides alone it was hardly better than predicting no change. Barriers for electrons failed the same check (1.6 eV off, no better than no change), and oxynitrides, the interface's own dipole and the other properties are unchecked.", "properties": {"barrier for holes": {"bar": "missed, with an error in a change of 0.63 eV, where 0.5 was allowed and predicting no change gives 1.03", "least_change_taken_as_resolved": "0.65 eV"}}, "failed": {"barrier for electrons": "an error in a change of 1.63 eV, against a bar of 0.50 and 1.60 for predicting no change"}}, "known_limit": "Against 12 measured cases on GaN and SiC, ten of this method's conduction edges were within about 0.8 eV, as often high as low. MgO's was about 3 eV too low, and that of an oxide of Al and Ti 1.5 eV too high. So a change in the barrier for electrons between insulators was no better than predicting none.", "caveats": ["By our own rule, a cell is partly crystallised if its cations' strongest Bragg peak is over half a perfect crystal's. Glassy ones have 0.15 to 0.4 of it, and some lie between.", "The hybrid's gaps of these glasses can miss those of real films by about 2 eV either way. Silica's is 9.9 eV against a measured 8.9 (Afanas'ev and Stesmans, 2000), and MgO's barriers on GaN are 2.3 eV for holes and 0.1 for electrons, against a measured 1.2 and 2.8 (Supardan and colleagues, 2019)."], "quench_ps": 13.8, "partly_crystallised": false, "density_g_cm3": 2.198, "optical_permittivity_zz": 2.362, "gap_ev": {"r2scan": 5.147, "hse06": 6.133, "dielectric_dependent_pbe0": 8.507, "dielectric_dependent_pbe0_with_vibrations": 8.007}, "cations": {"Si": {"anions_around": 3.977, "median_bond_angstrom": 1.637}}, "largest_force_left_ev_angstrom": 0.027, "structure_from_learned_potential": {"lattice_angstrom": [[12.215, 0.0, 0.0], [0.0, 12.215, 0.0], [0.0, 0.0, 12.215]], "sites_fractional": [["N", 0.0761, 0.2126, 0.5564], ["O", 0.63, 0.4826, 0.407], ["N", 0.6596, 0.4334, 0.0536], ["O", 0.3424, 0.9325, 0.6527], ["N", 0.0108, 0.84, 0.6523], ["O", 0.7405, 0.2282, 0.9887], ["O", 0.9861, 0.2969, 0.2766], ["Si", 0.0773, 0.8145, 0.3018], ["O", 0.9088, 0.8992, 0.8389], ["O", 0.7593, 0.3833, 0.8474], ["O", 0.7272, 0.8329, 0.9196], ["N", 0.8947, 0.938, 0.0725], ["O", 0.8321, 0.4631, 0.4517], ["N", 0.3247, 0.2222, 0.5212], ["Si", 0.2157, 0.5035, 0.6396], ["N", 0.4885, 0.3452, 0.5063], ["Si", 0.598, 0.0532, 0.485], ["Si", 0.475, 0.9155, 0.6438], ["O", 0.1633, 0.8887, 0.0113], ["O", 0.2024, 0.1153, 0.3794], ["O", 0.1471, 0.3993, 0.6814], ["Si", 0.3032, 0.7109, 0.1856], ["Si", 0.312, 0.5086, 0.0496], ["Si", 0.8355, 0.0319, 0.4003], ["Si", 0.7549, 0.361, 0.9778], ["O", 0.7715, 0.7866, 0.7132], ["Si", 0.5267, 0.4079, 0.03], ["O", 0.7606, 0.5424, 0.2432], ["O", 0.825, 0.2084, 0.7319], ["Si", 0.2007, 0.165, 0.5012], ["Si", 0.9692, 0.8488, 0.518], ["Si", 0.2356, 0.9975, 0.6875], ["O", 0.2593, 0.1102, 0.7499], ["O", 0.0896, 0.284, 0.0705], ["Si", 0.8578, 0.248, 0.27], ["O", 0.4054, 0.7061, 0.2678], ["Si", 0.0216, 0.0808, 0.5795], ["O", 0.3373, 0.8044, 0.0942], ["O", 0.6655, 0.71, 0.5449], ["N", 0.7743, 0.0159, 0.0578], ["Si", 0.6343, 0.0814, 0.7224], ["O", 0.8456, 0.1609, 0.3719], ["Si", 0.8695, 0.8721, 0.1975], ["N", 0.7595, 0.3461, 0.2665], ["O", 0.1124, 0.6874, 0.7988], ["Si", 0.8316, 0.1379, 0.0279], ["O", 0.7298, 0.9993, 0.7715], ["O", 0.7549, 0.811, 0.1492], ["N", 0.9873, 0.0643, 0.7145], ["Si", 0.4366, 0.2419, 0.4243], ["Si", 0.2339, 0.6409, 0.8437], ["O", 0.3929, 0.2843, 0.3064], ["Si", 0.7833, 0.7134, 0.6018], ["Si", 0.9348, 0.1699, 0.7956], ["O", 0.5183, 0.9533, 0.5241], ["O", 0.3196, 0.9846, 0.9057], ["O", 0.4635, 0.7322, 0.4688], ["O", 0.2302, 0.1945, 0.9389], ["Si", 0.3916, 0.6576, 0.3883], ["O", 0.3155, 0.4449, 0.5778], ["O", 0.5038, 0.7864, 0.6653], ["Si", 0.3814, 0.3315, 0.5965], ["Si", 0.3734, 0.295, 0.1746], ["O", 0.8278, 0.5893, 0.6259], ["O", 0.0913, 0.1216, 0.1961], ["N", 0.0668, 0.775, 0.4397], ["O", 0.5163, 0.3599, 0.9055], ["Si", 0.2369, 0.8811, 0.9013], ["Si", 0.7789, 0.88, 0.8058], ["O", 0.7362, 0.3851, 0.6389], ["O", 0.856, 0.7809, 0.5124], ["O", 0.9474, 0.3995, 0.6144], ["O", 0.2898, 0.7615, 0.8716], ["O", 0.1634, 0.0341, 0.5756], ["Si", 0.0024, 0.9349, 0.7556], ["O", 0.274, 0.5752, 0.7357], ["O", 0.2539, 0.9894, 0.1946], ["Si", 0.0454, 0.321, 0.6527], ["O", 0.4341, 0.1625, 0.8766], ["Si", 0.7465, 0.4596, 0.3511], ["O", 0.0849, 0.9473, 0.3157], ["O", 0.4446, 0.5137, 0.0327], ["Si", 0.125, 0.7817, 0.706], ["O", 0.5207, 0.1384, 0.416], ["O", 0.211, 0.7617, 0.6092], ["O", 0.5258, 0.0018, 0.7324], ["Si", 0.2188, 0.2615, 0.0536], ["N", 0.6189, 0.2165, 0.7695], ["Si", 0.7695, 0.881, 0.0351], ["O", 0.6508, 0.1074, 0.5937], ["N", 0.888, 0.1877, 0.144], ["Si", 0.23, 0.8778, 0.1285], ["O", 0.4922, 0.3148, 0.1205], ["Si", 0.538, 0.6954, 0.5713], ["O", 0.137, 0.5767, 0.5592], ["O", 0.5221, 0.5621, 0.5828], ["N", 0.9419, 0.9944, 0.4978], ["O", 0.2627, 0.6712, 0.4167], ["N", 0.2868, 0.3787, 0.0906], ["O", 0.0209, 0.2672, 0.7719], ["O", 0.8526, 0.4079, 0.0607], ["O", 0.2963, 0.1907, 0.1403], ["Si", 0.7312, 0.3023, 0.7447], ["Si", 0.4963, 0.2641, 0.8179], ["Si", 0.7589, 0.44, 0.1553], ["Si", 0.166, 0.6945, 0.5006], ["O", 0.2442, 0.5559, 0.943], ["Si", 0.0192, 0.2272, 0.1664], ["O", 0.9647, 0.7872, 0.235], ["N", 0.1533, 0.9086, 0.779], ["Si", 0.3123, 0.1151, 0.8737], ["O", 0.919, 0.1364, 0.9216], ["O", 0.4262, 0.5309, 0.3938], ["O", 0.8551, 0.9527, 0.2991], ["Si", 0.1616, 0.0455, 0.273], ["Si", 0.5183, 0.4784, 0.4752], ["O", 0.4129, 0.3081, 0.7223], ["N", 0.1851, 0.7801, 0.2216], ["Si", 0.8337, 0.4611, 0.5845], ["O", 0.2752, 0.5898, 0.1464], ["O", 0.7064, 0.0082, 0.4252]]}, "structure_after_r2scan": {"lattice_angstrom": [[12.546, 0.184, -0.175], [0.184, 11.881, 0.03], [-0.175, 0.03, 12.291]], "sites_fractional": [["N", 0.0863, 0.217, 0.5603], ["O", 0.6267, 0.4567, 0.4049], ["N", 0.6482, 0.4301, 0.058], ["O", 0.3597, 0.9221, 0.6821], ["N", 0.0179, 0.8435, 0.644], ["O", 0.7484, 0.2348, 0.9778], ["O", 0.9817, 0.2898, 0.2767], ["Si", 0.0755, 0.8111, 0.2997], ["O", 0.9237, 0.8994, 0.8279], ["O", 0.7353, 0.4048, 0.848], ["O", 0.7487, 0.8319, 0.9053], ["N", 0.8999, 0.938, 0.0774], ["O", 0.8255, 0.4627, 0.452], ["N", 0.3219, 0.2193, 0.5183], ["Si", 0.216, 0.5028, 0.6476], ["N", 0.4816, 0.3387, 0.5092], ["Si", 0.5934, 0.048, 0.4895], ["Si", 0.4865, 0.9104, 0.6595], ["O", 0.1617, 0.8941, 0.0095], ["O", 0.1921, 0.1172, 0.3803], ["O", 0.1479, 0.4019, 0.6908], ["Si", 0.3023, 0.7128, 0.1969], ["Si", 0.3113, 0.5108, 0.0572], ["Si", 0.8205, 0.0161, 0.392], ["Si", 0.7446, 0.3721, 0.9758], ["O", 0.7825, 0.7963, 0.6987], ["Si", 0.5195, 0.4033, 0.0324], ["O", 0.7418, 0.5459, 0.248], ["O", 0.8211, 0.223, 0.7537], ["Si", 0.1975, 0.1547, 0.509], ["Si", 0.9688, 0.8479, 0.5119], ["Si", 0.251, 0.9971, 0.6869], ["O", 0.2672, 0.1136, 0.7513], ["O", 0.0924, 0.2933, 0.0737], ["Si", 0.8583, 0.2408, 0.2578], ["O", 0.3994, 0.7189, 0.2839], ["Si", 0.9431, 0.1246, 0.5602], ["O", 0.3305, 0.8039, 0.1018], ["O", 0.6698, 0.7125, 0.539], ["N", 0.7855, 0.0163, 0.0484], ["Si", 0.6397, 0.0855, 0.723], ["O", 0.8311, 0.1405, 0.3398], ["Si", 0.868, 0.8583, 0.1941], ["N", 0.764, 0.3454, 0.26], ["O", 0.1182, 0.6921, 0.7967], ["Si", 0.8409, 0.1409, 0.016], ["O", 0.7426, 0.0086, 0.7685], ["O", 0.7674, 0.796, 0.1268], ["N", 0.9725, 0.0737, 0.7009], ["Si", 0.4277, 0.2355, 0.4265], ["Si", 0.2344, 0.6432, 0.8484], ["O", 0.3913, 0.2809, 0.3052], ["Si", 0.7885, 0.7139, 0.5933], ["Si", 0.9371, 0.1753, 0.793], ["O", 0.5199, 0.949, 0.5381], ["O", 0.3159, 0.9895, 0.9165], ["O", 0.4606, 0.7317, 0.4854], ["O", 0.2327, 0.2056, 0.9369], ["Si", 0.3913, 0.6605, 0.4007], ["O", 0.3119, 0.4471, 0.581], ["O", 0.524, 0.7776, 0.677], ["Si", 0.3765, 0.3276, 0.5946], ["Si", 0.3727, 0.2883, 0.1744], ["O", 0.8277, 0.5872, 0.6277], ["O", 0.0944, 0.1226, 0.1875], ["N", 0.0696, 0.7734, 0.4365], ["O", 0.5102, 0.3612, 0.9069], ["Si", 0.2341, 0.8877, 0.9016], ["Si", 0.7969, 0.8852, 0.7951], ["O", 0.7381, 0.3873, 0.6379], ["O", 0.8656, 0.7672, 0.5052], ["O", 0.9509, 0.4012, 0.6146], ["O", 0.2894, 0.7642, 0.8772], ["O", 0.2038, 0.0263, 0.5684], ["Si", 0.0062, 0.9459, 0.7401], ["O", 0.2764, 0.5708, 0.7463], ["O", 0.2473, 0.9856, 0.2042], ["Si", 0.0528, 0.3194, 0.6524], ["O", 0.4348, 0.1627, 0.8791], ["Si", 0.7415, 0.453, 0.3516], ["O", 0.0732, 0.9483, 0.3068], ["O", 0.439, 0.5134, 0.037], ["Si", 0.1302, 0.7875, 0.7026], ["O", 0.5125, 0.1297, 0.4163], ["O", 0.2157, 0.7671, 0.6094], ["O", 0.5418, 0.9996, 0.7426], ["Si", 0.2178, 0.2633, 0.0552], ["N", 0.6171, 0.2226, 0.7701], ["Si", 0.7853, 0.878, 0.022], ["O", 0.6454, 0.1101, 0.5941], ["N", 0.8948, 0.195, 0.13], ["Si", 0.2226, 0.8786, 0.1292], ["O", 0.4869, 0.306, 0.1198], ["Si", 0.5497, 0.6916, 0.5761], ["O", 0.1387, 0.5813, 0.5668], ["O", 0.5398, 0.5539, 0.5836], ["N", 0.9252, 0.9869, 0.4865], ["O", 0.2652, 0.6672, 0.4249], ["N", 0.2867, 0.3784, 0.0946], ["O", 0.0217, 0.2716, 0.773], ["O", 0.8367, 0.428, 0.0581], ["O", 0.2973, 0.1842, 0.1374], ["Si", 0.7244, 0.3131, 0.749], ["Si", 0.4946, 0.264, 0.8179], ["Si", 0.7482, 0.4459, 0.1558], ["Si", 0.1693, 0.6966, 0.5032], ["O", 0.24, 0.563, 0.9541], ["Si", 0.0206, 0.2315, 0.1625], ["O", 0.967, 0.7759, 0.2326], ["N", 0.1594, 0.9161, 0.7743], ["Si", 0.3142, 0.1209, 0.8755], ["O", 0.93, 0.1358, 0.9191], ["O", 0.4335, 0.5321, 0.3985], ["O", 0.8271, 0.9231, 0.2977], ["Si", 0.1547, 0.0459, 0.2766], ["Si", 0.5231, 0.4687, 0.4778], ["O", 0.4117, 0.3078, 0.7211], ["N", 0.1804, 0.7771, 0.2204], ["Si", 0.836, 0.4571, 0.5847], ["O", 0.2866, 0.5858, 0.162], ["O", 0.6961, 0.0031, 0.4261]]}, "run_times": ["r²SCAN and HSE06 on the channel's crystal in our DFT code (8 atoms): 8 s on 16 vCPUs (Intel Xeon).", "melt, quench and vibrations of the glass with PET-MAD, 6 runs (121 atoms): 1,526 to 1,768 s each on 4 vCPUs (Intel Xeon).", "r²SCAN relaxation of the glass in our DFT code, 6 runs (121 atoms): 119 to 493 s each on 16 vCPUs (AMD EPYC, Intel Xeon).", "levels of the glass in our DFT code, once with HSE06 and twice with dielectric-dependent PBE0, 6 runs (121 atoms): 172 to 542 s each on 16 vCPUs (AMD EPYC, Intel Xeon).", "melt and quench of the insulator on the channel with PET-MAD, 10 runs (289 atoms): 867 to 2,066 s each on 16 vCPUs (AMD EPYC, Intel Xeon).", "r²SCAN relaxation of the stack in our DFT code, 10 runs (385 atoms): 132 to 628 s each on 16 vCPUs (AMD EPYC, Intel Xeon)."]}